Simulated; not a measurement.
{"property": "formation energy and charge levels of a defect in a 2D semiconductor or insulator", "host": "monolayer GaTe (GaSe type)", "formula": "GaTe", "defect": "Zn on a site of Ga", "symbol": "Zn_Ga", "series": ["Atoms on a site of Ga, in monolayer GaTe, with what is put in changing", "Monolayers with Zn on the site of a cation, with the host changing"], "method": "Plane-wave PAW DFT in our DFT code, on a free-standing monolayer that repeats only in its plane, with no symmetry and no vibrations. r²SCAN+rVV10 made 68 rough relaxations in a cell of 36 sites at one k-point, from different sites, remade bonds, random moves and net spins, and from the lowest neutral shapes among 120 relaxations in the learned potential PET-MAD and in another. r²SCAN+rVV10 relaxed the lowest few at each charge in the main cell of 144 sites at Γ, and HSE06, which has no dispersion here, relaxed the lowest few of those, and each charge's shape at the next. r²SCAN+rVV10 also tried HSE06's lowest. rev-vdW-DF2 relaxed only r²SCAN+rVV10's lowest, or failing that HSE06's. Each of these three functionals has its own lattice, which is held. Forces were brought under 0.025 eV/Å. The charges from −2 to +2 were tried. The screened hybrid is a single point on HSE06's structure. It is r²SCAN with a share of exact exchange that follows the sheet's calculated screening, from 11% at short range to 100% at long range. Spin–orbit coupling is only in the values that name it, which are single points with any moment along the normal. Each listed charge's lowest state in the main cell was tested by our DFT code's search for lower electronic states. A charged cell is corrected to a lone defect by our own form of the dielectric-slab correction (after Komsa and others, Phys. Rev. X 4, 031044), with r²SCAN+rVV10's static polarisabilities and the far atoms' potentials.", "lab_check_and_known_error": "This kind missed its lab check for levels, sites and ionisation energies, and passed it for the type of doping. The levels were measured by tunnelling in Mo and W dichalcogenides on substrates, while these sheets are free, and are themselves uncertain by 0.1 to 0.35 eV. With spin–orbit shifts added, HSE06's one-electron levels missed 21 measured depths by 0.30 eV on average (14% of the gap, against a mark of 10%), mostly by being shallower, and ordered 87% of clearly different pairs rightly. Its charge transition levels missed 12 by 0.29 eV (15%), the screened hybrid's by 0.27 (14%), and both ordered only 55% rightly. HSE06 had the measured type of doping in 24 of 26 cases, and the site, shape or spin in 10 of 14, some of them measured on thicker crystals, and two hosts' ionisation energies missed by 3% on average. Before doubtful measurements were set aside those were 25 of 29, 10 of 15 and, for three hosts, 6%. No formation energy was checked against a measurement. In r²SCAN+rVV10, and mostly in Mo and W dichalcogenides, a cell about twice as large moved formation energies and levels by 0.02 eV on average (under 1% of the mean energy or gap), though a shallow carrier's can move by 0.2. In that functional VASP repeated 49 formation energies to 0.02 eV on average (0.7% of their mean size), and 99 levels to under 0.01 eV (0.3% of the gap). In 59 cases from across this kind, a search with three times the starts found an HSE06 state that was over 0.1 eV lower (4% of a typical gap) at 10 of 195 charges, by up to 0.85 eV, though at none in a Mo or W dichalcogenide.", "definitions": "A defect counts as named while its guests stay near their sites and no other atom leaves its own by most of a bond. Other defects of the same atoms, such as swaps, weren't searched in full. Charge transition levels are thermodynamic, between the lowest shapes and spins found at each charge, and include the weakly screened energy of charging a sheet in vacuum. Of the band gaps, only the screened hybrid's and G₀W₀'s have that energy too, so a level just beyond another method's edge (a negative depth) can be inside a free sheet's gap. The screened hybrid's depths can be a few tenths of an eV too large, as its gap is mostly wider than G₀W₀'s and lacks spin–orbit coupling. A substrate or a dielectric would narrow the gap, and make donors and acceptors shallower. A carrier spreads over the cell if its mean weight on the outer half of the atoms is over 60% of that on all. A charge that is only such a carrier isn't counted, and a method that doesn't hold a charge has no value for its levels. A defect that is positive at mid-gap acts as a donor, and one that is negative as an acceptor, while a neutral one may still be a deep trap. There two charges are given where a level lies within 0.1 eV, and a neutral defect's spread carrier counts as given up. The screening length is 2π times the in-plane polarisability. One-electron levels are Kohn–Sham eigenvalues above that method's valence band, aligned by the far atoms with no charge correction. They're among the ten bands on either side of the last filled one, less those that spread over the cell. Without spin or spin–orbit coupling each holds two electrons. HSE06's solid reservoirs have r²SCAN+rVV10's cells, which are scaled to its own minimum unless they hold layers, chains or molecules. In a limit that is rich in one of the host's elements, the monolayer sets the other's, and no further compound is considered. A method in which the monolayer is unstable against its elements has no such limits. Heights count from the bent sheet, and nearest atoms are in Å from the defect's middle, with z along the normal. Moments are Hirshfeld's. A small v is a vacancy.", "notes": ["Zn_Ga(+1) is counted, in r²SCAN+rVV10 and the runs that start from it, with another shape. There: One Zn lies 0.18 Å outwards from a site of Ga, with 1 Ga at 2.58 Å and 3 Te at 2.58 Å.", "At the charge +2, r²SCAN+rVV10 didn't hold a further hole at the defect.", "At the charge -2, r²SCAN+rVV10 didn't hold a further electron at the defect."], "host_values": {"lattice_constants_Å": {"HSE06": [4.091], "r²SCAN+rVV10": [4.064], "rev-vdW-DF2": [4.107]}, "bonds_in_HSE06_Å": {"Ga–Ga": [2.45], "Ga–Te": [2.67]}, "band_gap_eV": {"HSE06": 2.17, "screened hybrid": 2.83, "r²SCAN+rVV10": 1.85, "rev-vdW-DF2": 1.45, "r²SCAN+rVV10 with spin–orbit coupling": 1.71, "G₀W₀ from r²SCAN, on HSE06's structure": 2.87}, "valence_band_from_the_vacuum_eV": {"HSE06": -5.73, "screened hybrid": -6.09, "r²SCAN+rVV10": -5.54, "rev-vdW-DF2": -5.5, "r²SCAN+rVV10 with spin–orbit coupling": -5.41}, "static_screening_length_in_r²SCAN+rVV10_Å": 44.5, "carriers_trapped_by_the_perfect_sheet": {"about": "In the same cells and methods, the sheet with no defect was searched for a pair of holes or of electrons that traps itself, from joined atoms and broken bonds, and in HSE06 for a single carrier, from a few distortions. A positive depth means that they are lower trapped than in the band, and a negative one that the state is metastable. No barrier to trapping was calculated, and none of this was checked against a measurement.", "states": [{"carriers": "a hole", "structure_in_HSE06": "No bond is made or broken. The largest moment is 0.07 μB, on Te.", "transition": "(+1/0)", "above_the_valence_band_eV": {"HSE06": -0.29, "screened hybrid": 0.07}}]}, "formation_energy_eV_per_formula_unit": {"HSE06": -0.93, "r²SCAN+rVV10": -0.72, "rev-vdW-DF2": -0.58}}, "formation_energy_when_neutral_eV": {"from hcp Zn and solid Ga (Cmce)": {"HSE06": 0.81, "r²SCAN+rVV10": 0.77, "rev-vdW-DF2": 0.68}, "on the two limits": "They are lower bounds, since a guest's own compounds with the host's elements may form first, which can raise them by several eV.", "Ga-rich, with Zn from hcp Zn": {"HSE06": 0.81, "r²SCAN+rVV10": 0.77, "rev-vdW-DF2": 0.68}, "Te-rich, with Zn from hcp Zn": {"HSE06": -0.12, "r²SCAN+rVV10": 0.06, "rev-vdW-DF2": 0.11}}, "charge_with_the_Fermi_level_at_mid_gap": {"HSE06": "-1", "screened hybrid": "-1", "r²SCAN+rVV10": "-1", "rev-vdW-DF2": "-1"}, "charges_stable_within_the_gap": {"HSE06": [1, 0, -1], "screened hybrid": [1, 0, -1]}, "charge_transition_levels": [{"transition": "(+1/0)", "caution": "Some of these results are doubtful; see the notes after them.", "from_the_vacuum_eV": {"HSE06": -5.53, "screened hybrid": -5.73, "r²SCAN+rVV10": -5.67, "rev-vdW-DF2": -5.63, "r²SCAN+rVV10 with spin–orbit coupling": -5.62}, "above_the_valence_band_eV": {"HSE06": 0.2, "screened hybrid": 0.35, "r²SCAN+rVV10": -0.13, "rev-vdW-DF2": -0.13, "r²SCAN+rVV10 with spin–orbit coupling": -0.21}, "below_the_conduction_band_eV": {"HSE06": 1.97, "screened hybrid": 2.48, "r²SCAN+rVV10": 1.98, "rev-vdW-DF2": 1.58, "r²SCAN+rVV10 with spin–orbit coupling": 1.92}, "notes_on_the_results": {"caution": ["At the charge +1, r²SCAN+rVV10 has another shape or spin than HSE06, and rev-vdW-DF2 starts from that."]}}, {"transition": "(0/-1)", "from_the_vacuum_eV": {"HSE06": -4.94, "screened hybrid": -4.93, "r²SCAN+rVV10": -4.86, "rev-vdW-DF2": -4.91, "r²SCAN+rVV10 with spin–orbit coupling": -4.83}, "above_the_valence_band_eV": {"HSE06": 0.79, "screened hybrid": 1.16, "r²SCAN+rVV10": 0.67, "rev-vdW-DF2": 0.59, "r²SCAN+rVV10 with spin–orbit coupling": 0.58}, "below_the_conduction_band_eV": {"HSE06": 1.38, "screened hybrid": 1.68, "r²SCAN+rVV10": 1.17, "rev-vdW-DF2": 0.86, "r²SCAN+rVV10 with spin–orbit coupling": 1.13}}], "agreement_of_the_methods": "HSE06, r²SCAN+rVV10 and rev-vdW-DF2 agree on the sign of the formation energy from the elements, and span 0.13 eV, or 16% of the largest. HSE06, screened hybrid, r²SCAN+rVV10 and rev-vdW-DF2 agree on its charge at mid-gap. From the vacuum, the 4 functionals' (+1/0) levels span 0.20 eV, or 9% of HSE06's gap. From the vacuum, the 4 functionals' (0/-1) levels span 0.08 eV, or 4% of HSE06's gap.", "states": [{"charge": 1, "method": "HSE06", "net_spin_μB": 0, "structure": "One Te lies 1.25 Å inwards and 0.50 Å sideways from a site of Te, with 1 Zn at 2.60 Å and 3 Ga at 2.77 and 2.80 (×2) Å. One Zn lies 1.08 Å outwards and 0.42 Å sideways from a site of Ga, with 3 Te at 2.54 (×2) and 2.60 Å. From it, that site's other neighbours are 1 Ga at 3.74 Å. Those two sites are 2.68 Å apart. The sheet bends by 0.3 Å across the cell.", "Bader_charges_e": ["Te -0.62", "Zn +0.59"], "one_electron_levels_in_the_gap_eV": {"HSE06": ["1.94: empty, 58% on Te, 41% on Ga"], "r²SCAN+rVV10 with spin–orbit coupling": ["0.17 (×2): empty"]}, "charge_correction_eV": 0.67, "nearest_atoms": ["Te 0.79 -0.46 1.16", "Zn -1.19 0.69 2.40", "Ga -0.43 0.25 -1.23", "Te -0.80 3.16 2.84", "Te -3.14 -0.88 2.84", "Ga 1.14 -3.21 0.84", "Ga 3.35 0.62 0.84", "Ga 1.28 -3.20 -1.60", "Ga 3.41 0.50 -1.61", "Ga -5.00 0.49 1.50", "Ga -2.92 4.09 1.50", "Te 3.20 -4.13 2.27", "Te 5.17 -0.70 2.27", "Te -2.74 -0.68 -2.12", "Te -0.78 2.71 -2.13", "Te 1.38 -0.80 -2.82", "Te -0.74 -4.24 2.41", "Te 3.30 2.76 2.41"], "next_states_found": [{"higher_by_eV": {"HSE06": 0.02}, "net_spin_μB": 0, "structure": "One Zn lies 0.91 Å outwards from a site of Ga, with 3 Te at 2.56 Å. From it, that site's other neighbours are 1 Ga at 4.15 Å."}]}, {"charge": 0, "method": "HSE06", "net_spin_μB": 1, "structure": "One Zn lies 0.19 Å outwards from a site of Ga, with 1 Ga at 2.61 Å and 3 Te at 2.63 Å.", "largest_moments_μB": ["Ga 0.21", "Zn 0.12", "Te 0.10", "Te 0.10", "Te 0.10", "Te 0.07", "Te 0.07"], "Bader_charges_e": ["Zn +0.47"], "one_electron_levels_in_the_gap_eV": {"HSE06": ["0.11: up, filled, 62% on Te, 32% on Ga, 6% on Zn", "0.76: down, empty, 56% on Te, 32% on Ga, 12% on Zn"], "r²SCAN+rVV10 with spin–orbit coupling": ["0.09: filled", "0.36: empty"]}, "nearest_atoms": ["Zn 0.00 0.00 1.46", "Ga 0.00 0.00 -1.15", "Te 2.10 -1.21 2.48", "Te -2.10 -1.21 2.47", "Te 0.00 2.43 2.48", "Ga -2.06 3.57 1.26", "Ga 2.06 -3.56 1.26", "Ga 4.11 0.00 1.27", "Ga -4.12 0.00 1.26", "Ga 2.05 3.57 1.27", "Ga -2.06 -3.56 1.26"]}, {"charge": -1, "method": "HSE06", "net_spin_μB": 0, "structure": "One Zn lies 0.11 Å outwards from a site of Ga, with 1 Ga at 2.43 Å and 3 Te at 2.69 Å.", "Bader_charges_e": ["Zn +0.47"], "one_electron_levels_in_the_gap_eV": {"HSE06": ["0.02 (×2): filled, 63% on Te, 37% on Ga", "0.29: filled, 61% on Te, 31% on Ga, 9% on Zn"], "r²SCAN+rVV10 with spin–orbit coupling": ["0.24 (×2): filled"]}, "charge_correction_eV": 0.66, "nearest_atoms": ["Zn 0.00 0.00 1.38", "Ga 0.00 0.00 -1.05", "Te 0.00 2.40 2.58", "Te -2.08 -1.20 2.58", "Te 2.09 -1.20 2.58", "Ga 2.00 3.52 1.26", "Ga -1.99 3.52 1.26", "Ga -4.04 -0.04 1.26", "Ga -2.05 -3.49 1.26", "Ga 4.05 -0.03 1.26", "Ga 2.06 -3.49 1.26"]}], "run_times": ["r²SCAN+rVV10 single point in our DFT code (36 atoms): 15 s on 4 vCPUs (AMD EPYC).", "r²SCAN+rVV10 rough relaxations of the search, up to eight in turn, in our DFT code, 18 runs (36 atoms): 39 to 1,114 s each on 4 vCPUs (AMD EPYC, Intel Xeon).", "relaxations with a learned potential, and not DFT (36 atoms): 7 s on one shared H100.", "relaxations with the learned potential PET-MAD, and not DFT (36 atoms): 92 s on 16 vCPUs (AMD EPYC).", "r²SCAN+rVV10 single point in our DFT code, 5 runs (144 atoms): 76 to 265 s each on 16 vCPUs (AMD EPYC, Intel Xeon).", "r²SCAN+rVV10 relaxation in our DFT code, 9 runs (144 atoms): 97 to 2,029 s each on 16 vCPUs (AMD EPYC, Intel Xeon).", "HSE06 single point in our DFT code (144 atoms): 19 s on one H200.", "HSE06 relaxation in our DFT code, 9 runs (144 atoms): 15 to 51 s each on one H100.", "HSE06 search for a lower electronic state in our DFT code, 4 runs (144 atoms): 50 to 75 s each on one H100.", "r²SCAN+rVV10 search for a lower electronic state in our DFT code, in which at least one calculation stopped for want of memory, 3 runs (144 atoms): 237 to 501 s each on 16 vCPUs (AMD EPYC, Intel Xeon).", "r²SCAN+rVV10 search for a lower electronic state in our DFT code, 3 runs (144 atoms): 16 to 19 s each on one H100.", "screened hybrid single point in our DFT code (144 atoms): 62 s on one H200.", "screened hybrid single point with a search for a lower electronic state in our DFT code, 3 runs (144 atoms): 81 to 181 s each on one H100.", "rev-vdW-DF2 single point in our DFT code (144 atoms): 58 s on 16 vCPUs (AMD EPYC).", "rev-vdW-DF2 relaxation with a search for a lower electronic state in our DFT code, 3 runs (144 atoms): 204 to 390 s each on 16 vCPUs (AMD EPYC 9755, Intel Xeon).", "r²SCAN+rVV10 spin–orbit single point in our DFT code (144 atoms): 23 s on one H200.", "r²SCAN+rVV10 spin–orbit single point with a search for a lower electronic state in our DFT code, 3 runs (144 atoms): 18 to 60 s each on one H100.", "r²SCAN+rVV10 search for a lower electronic state in our DFT code (144 atoms): 533 s on 16 vCPUs (AMD EPYC)."]}